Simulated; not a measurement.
{"series": "Core levels of the products of the adsorption of N2O on the hydroxylated (100) faces of Si and Ge", "what_changes": "the share of Ge", "about": "These values are gathered from the members' own records, and the series may have further members that aren't given here. A pair of members is compared in the methods that have both. The methods disagree on it if two put it in opposite orders, each by more than any stated margin, and it's otherwise too close to tell if one is within that margin. Signs are counted likewise. A percentage is null where the mean size is within the margin. Agreement between methods doesn't show that they're right.", "quantities": [{"quantity": "O 1s binding energy from the clean face's vacuum level, in eV", "methods_and_checks": ["Plane-wave PAW DFT in VASP 6.6.1, as the difference of total energies with and without a core hole, corrected on a surface for the hole's periodic images. Each functional takes the same structure, which r²SCAN+rVV10 in our DFT code relaxed, mostly from a learned potential's proposal. Each element's binding energies are tied to one measured line, so the functionals' agreement on their size shows little, and it's their changes between members that test them. The runs have a frozen core, and on our test molecules r²SCAN's 2p shifts of Al, Si, P and S were on average 6 to 7% larger than all-electron PySCF's, by up to 0.6 eV, and some metals' were off by as large a share or more. A small shift whose initial- and final-state parts nearly cancel can be off by a larger one. A member with unlike atoms of an element gives the sort that its note names. Unless the quantity names an element, that atom can be of another element from one member to the next, as the one that binds comes first. Outside metals each face has its own zero, its vacuum level, so a change of binding energy between faces includes that of their potentials, and spectra wouldn't show it as it stands. Members can differ in their site and coverage, and their own records have the known errors."], "members": [{"member": "Si(100)-(2×1), with one OH and one H on each dimer, and every OH on the same side of the row", "note": "1s of O, bonded to 2 Si of the surface", "r²SCAN": 535.75, "HSE06": 535.71, "PBEsol": 535.78}, {"member": "Si₀.₅Ge₀.₅(100), with OH on each dimer's Si and H on its Ge, on alternate sides of the row", "note": "1s of O, bonded to 2 Si of the surface", "r²SCAN": 535.65, "HSE06": 535.57, "PBEsol": 535.67}, {"member": "Ge(100)-(2×1), with one OH and one H on each dimer, and every OH on the same side of the row", "note": "1s of O, bonded to 2 Ge of the surface", "r²SCAN": 534.88, "HSE06": 534.84, "PBEsol": 534.97}], "agreement": {"margin": 0.1, "all methods": {"on_each_member's_sign": {"agree": 3, "disagree": 0}, "on_each_pair's_order": {"agree": 2, "disagree": 0, "too_close_to_tell": 1}}, "HSE06 against r²SCAN": {"on_each_member's_sign": {"agree": 3, "disagree": 0}, "on_each_pair's_order": {"agree": 2, "disagree": 0, "too_close_to_tell": 1}, "mean_difference": -0.0533, "mean_absolute_difference_as_percent_of_the_mean_size": 0.0, "mean_absolute_difference_in_changes_between_members_as_percent_of_their_mean_size": 4.6}, "PBEsol against r²SCAN": {"on_each_member's_sign": {"agree": 3, "disagree": 0}, "on_each_pair's_order": {"agree": 2, "disagree": 0, "too_close_to_tell": 1}, "mean_difference": 0.0467, "mean_absolute_difference_as_percent_of_the_mean_size": 0.0, "mean_absolute_difference_in_changes_between_members_as_percent_of_their_mean_size": 8.0}}}, {"quantity": "shift from free N2O's O bonded to N, in eV", "methods_and_checks": ["Plane-wave PAW DFT in VASP 6.6.1, as the difference of total energies with and without a core hole, corrected on a surface for the hole's periodic images. Each functional takes the same structure, which r²SCAN+rVV10 in our DFT code relaxed, mostly from a learned potential's proposal. Each element's binding energies are tied to one measured line, so the functionals' agreement on their size shows little, and it's their changes between members that test them. The runs have a frozen core, and on our test molecules r²SCAN's 2p shifts of Al, Si, P and S were on average 6 to 7% larger than all-electron PySCF's, by up to 0.6 eV, and some metals' were off by as large a share or more. A small shift whose initial- and final-state parts nearly cancel can be off by a larger one. A member with unlike atoms of an element gives the sort that its note names. Unless the quantity names an element, that atom can be of another element from one member to the next, as the one that binds comes first. Outside metals each face has its own zero, its vacuum level, so a change of binding energy between faces includes that of their potentials, and spectra wouldn't show it as it stands. Members can differ in their site and coverage, and their own records have the known errors."], "members": [{"member": "Si(100)-(2×1), with one OH and one H on each dimer, and every OH on the same side of the row", "note": "1s of O, bonded to 2 Si of the surface; counted from free N2O's O bonded to N", "r²SCAN": -6.05, "HSE06": -5.98, "PBEsol": -6.04}, {"member": "Si₀.₅Ge₀.₅(100), with OH on each dimer's Si and H on its Ge, on alternate sides of the row", "note": "1s of O, bonded to 2 Si of the surface; counted from free N2O's O bonded to N", "r²SCAN": -6.16, "HSE06": -6.11, "PBEsol": -6.15}, {"member": "Ge(100)-(2×1), with one OH and one H on each dimer, and every OH on the same side of the row", "note": "1s of O, bonded to 2 Ge of the surface; counted from free N2O's O bonded to N", "r²SCAN": -6.93, "HSE06": -6.85, "PBEsol": -6.85}], "agreement": {"margin": 0.1, "all methods": {"on_each_member's_sign": {"agree": 3, "disagree": 0}, "on_each_pair's_order": {"agree": 3, "disagree": 0}}, "HSE06 against r²SCAN": {"on_each_member's_sign": {"agree": 3, "disagree": 0}, "on_each_pair's_order": {"agree": 3, "disagree": 0}, "mean_difference": 0.0667, "mean_absolute_difference_as_percent_of_the_mean_size": 1.0, "mean_absolute_difference_in_changes_between_members_as_percent_of_their_mean_size": 3.4}, "PBEsol against r²SCAN": {"on_each_member's_sign": {"agree": 3, "disagree": 0}, "on_each_pair's_order": {"agree": 3, "disagree": 0}, "mean_difference": 0.0333, "mean_absolute_difference_as_percent_of_the_mean_size": 0.5, "mean_absolute_difference_in_changes_between_members_as_percent_of_their_mean_size": 8.0}}}, {"quantity": "N 1s binding energy from the clean face's vacuum level, in eV", "methods_and_checks": ["Plane-wave PAW DFT in VASP 6.6.1, as the difference of total energies with and without a core hole, corrected on a surface for the hole's periodic images. Each functional takes the same structure, which r²SCAN+rVV10 in our DFT code relaxed, mostly from a learned potential's proposal. Each element's binding energies are tied to one measured line, so the functionals' agreement on their size shows little, and it's their changes between members that test them. The runs have a frozen core, and on our test molecules r²SCAN's 2p shifts of Al, Si, P and S were on average 6 to 7% larger than all-electron PySCF's, by up to 0.6 eV, and some metals' were off by as large a share or more. A small shift whose initial- and final-state parts nearly cancel can be off by a larger one. A member with unlike atoms of an element gives the sort that its note names. Unless the quantity names an element, that atom can be of another element from one member to the next, as the one that binds comes first. Outside metals each face has its own zero, its vacuum level, so a change of binding energy between faces includes that of their potentials, and spectra wouldn't show it as it stands. Members can differ in their site and coverage, and their own records have the known errors."], "members": [{"member": "Si(100)-(2×1), with one OH and one H on each dimer, and every OH on the same side of the row", "note": "1s of N in N2 (which has no bond to the surface), bonded to N; its own record has a doubt. Its energy was slow to settle, probably as electrons drifted into a level that the hole pulls down, so every functional's value may include some or all of that transfer.", "r²SCAN": 405.78, "HSE06": 406.34, "PBEsol": 405.63}, {"member": "Si₀.₅Ge₀.₅(100), with OH on each dimer's Si and H on its Ge, on alternate sides of the row", "note": "1s of N in N2 (which has no bond to the surface), bonded to N; its own record has a doubt. Its energy was slow to settle, probably as electrons drifted into a level that the hole pulls down, so every functional's value may include some or all of that transfer.", "r²SCAN": 405.68, "HSE06": 406.14, "PBEsol": 405.67}, {"member": "Ge(100)-(2×1), with one OH and one H on each dimer, and every OH on the same side of the row", "note": "1s of N in N2 (which has no bond to the surface), bonded to N; its own record has a doubt. Its energy was slow to settle, probably as electrons drifted into a level that the hole pulls down, so every functional's value may include some or all of that transfer.", "r²SCAN": 406.15, "HSE06": 406.59}], "agreement": {"margin": 0.1, "all methods": {"on_each_member's_sign": {"agree": 3, "disagree": 0}, "on_each_pair's_order": {"agree": 2, "disagree": 0, "too_close_to_tell": 1}}, "HSE06 against r²SCAN": {"on_each_member's_sign": {"agree": 3, "disagree": 0}, "on_each_pair's_order": {"agree": 2, "disagree": 0, "too_close_to_tell": 1}, "mean_difference": 0.487, "mean_absolute_difference_as_percent_of_the_mean_size": 0.1, "mean_absolute_difference_in_changes_between_members_as_percent_of_their_mean_size": 25.5}, "PBEsol against r²SCAN": {"on_each_member's_sign": {"agree": 2, "disagree": 0}, "on_each_pair's_order": {"agree": 0, "disagree": 0, "too_close_to_tell": 1}, "mean_difference": -0.08, "mean_absolute_difference_as_percent_of_the_mean_size": 0.0, "mean_absolute_difference_in_changes_between_members_as_percent_of_their_mean_size": null}}}, {"quantity": "shift from free N2O's N bonded to N, in eV", "methods_and_checks": ["Plane-wave PAW DFT in VASP 6.6.1, as the difference of total energies with and without a core hole, corrected on a surface for the hole's periodic images. Each functional takes the same structure, which r²SCAN+rVV10 in our DFT code relaxed, mostly from a learned potential's proposal. Each element's binding energies are tied to one measured line, so the functionals' agreement on their size shows little, and it's their changes between members that test them. The runs have a frozen core, and on our test molecules r²SCAN's 2p shifts of Al, Si, P and S were on average 6 to 7% larger than all-electron PySCF's, by up to 0.6 eV, and some metals' were off by as large a share or more. A small shift whose initial- and final-state parts nearly cancel can be off by a larger one. A member with unlike atoms of an element gives the sort that its note names. Unless the quantity names an element, that atom can be of another element from one member to the next, as the one that binds comes first. Outside metals each face has its own zero, its vacuum level, so a change of binding energy between faces includes that of their potentials, and spectra wouldn't show it as it stands. Members can differ in their site and coverage, and their own records have the known errors."], "members": [{"member": "Si(100)-(2×1), with one OH and one H on each dimer, and every OH on the same side of the row", "note": "1s of N in N2 (which has no bond to the surface), bonded to N; counted from free N2O's N bonded to N; its own record has a doubt. Its energy was slow to settle, probably as electrons drifted into a level that the hole pulls down, so every functional's value may include some or all of that transfer.", "r²SCAN": -2.74, "HSE06": -2.39, "PBEsol": -2.84}, {"member": "Si₀.₅Ge₀.₅(100), with OH on each dimer's Si and H on its Ge, on alternate sides of the row", "note": "1s of N in N2 (which has no bond to the surface), bonded to N; counted from free N2O's N bonded to N; its own record has a doubt. Its energy was slow to settle, probably as electrons drifted into a level that the hole pulls down, so every functional's value may include some or all of that transfer.", "r²SCAN": -2.84, "HSE06": -2.59, "PBEsol": -2.8}, {"member": "Ge(100)-(2×1), with one OH and one H on each dimer, and every OH on the same side of the row", "note": "1s of N in N2 (which has no bond to the surface), bonded to N; counted from free N2O's N bonded to N; its own record has a doubt. Its energy was slow to settle, probably as electrons drifted into a level that the hole pulls down, so every functional's value may include some or all of that transfer.", "r²SCAN": -2.37, "HSE06": -2.13}], "agreement": {"margin": 0.1, "all methods": {"on_each_member's_sign": {"agree": 3, "disagree": 0}, "on_each_pair's_order": {"agree": 2, "disagree": 0, "too_close_to_tell": 1}}, "HSE06 against r²SCAN": {"on_each_member's_sign": {"agree": 3, "disagree": 0}, "on_each_pair's_order": {"agree": 2, "disagree": 0, "too_close_to_tell": 1}, "mean_difference": 0.28, "mean_absolute_difference_as_percent_of_the_mean_size": 10.6, "mean_absolute_difference_in_changes_between_members_as_percent_of_their_mean_size": 23.4}, "PBEsol against r²SCAN": {"on_each_member's_sign": {"agree": 2, "disagree": 0}, "on_each_pair's_order": {"agree": 0, "disagree": 0, "too_close_to_tell": 1}, "mean_difference": -0.03, "mean_absolute_difference_as_percent_of_the_mean_size": 2.5, "mean_absolute_difference_in_changes_between_members_as_percent_of_their_mean_size": null}}}, {"quantity": "shift from the substrate's own line, of a surface atom that the species has changed, in eV", "methods_and_checks": ["Plane-wave PAW DFT in VASP 6.6.1, as the difference of total energies with and without a core hole, corrected on a surface for the hole's periodic images. Each functional takes the same structure, which r²SCAN+rVV10 in our DFT code relaxed, mostly from a learned potential's proposal. Each element's binding energies are tied to one measured line, so the functionals' agreement on their size shows little, and it's their changes between members that test them. The runs have a frozen core, and on our test molecules r²SCAN's 2p shifts of Al, Si, P and S were on average 6 to 7% larger than all-electron PySCF's, by up to 0.6 eV, and some metals' were off by as large a share or more. A small shift whose initial- and final-state parts nearly cancel can be off by a larger one. A member with unlike atoms of an element gives the sort that its note names. Unless the quantity names an element, that atom can be of another element from one member to the next, as the one that binds comes first. Outside metals each face has its own zero, its vacuum level, so a change of binding energy between faces includes that of their potentials, and spectra wouldn't show it as it stands. Members can differ in their site and coverage, and their own records have the known errors."], "members": [{"member": "Si(100)-(2×1), with one OH and one H on each dimer, and every OH on the same side of the row", "note": "2p3/2 of surface Si bonded to O and 2 Si, and to O of the species", "r²SCAN": 1.71, "HSE06": 1.67, "PBEsol": 1.52}, {"member": "Si₀.₅Ge₀.₅(100), with OH on each dimer's Si and H on its Ge, on alternate sides of the row", "note": "2p3/2 of surface Si bonded to O, Si and Ge, and to O of the species", "r²SCAN": 1.64, "HSE06": 1.6, "PBEsol": 1.46}, {"member": "Ge(100)-(2×1), with one OH and one H on each dimer, and every OH on the same side of the row", "note": "3d5/2 of surface Ge bonded to O and 2 Ge, and to O of the species", "r²SCAN": 0.93, "HSE06": 0.93, "PBEsol": 0.86}], "agreement": {"margin": 0.1, "all methods": {"on_each_member's_sign": {"agree": 3, "disagree": 0}, "on_each_pair's_order": {"agree": 2, "disagree": 0, "too_close_to_tell": 1}}, "HSE06 against r²SCAN": {"on_each_member's_sign": {"agree": 3, "disagree": 0}, "on_each_pair's_order": {"agree": 2, "disagree": 0, "too_close_to_tell": 1}, "mean_difference": -0.0267, "mean_absolute_difference_as_percent_of_the_mean_size": 1.9, "mean_absolute_difference_in_changes_between_members_as_percent_of_their_mean_size": 5.1}, "PBEsol against r²SCAN": {"on_each_member's_sign": {"agree": 3, "disagree": 0}, "on_each_pair's_order": {"agree": 2, "disagree": 0, "too_close_to_tell": 1}, "mean_difference": -0.147, "mean_absolute_difference_as_percent_of_the_mean_size": 10.3, "mean_absolute_difference_in_changes_between_members_as_percent_of_their_mean_size": 15.4}}}]}